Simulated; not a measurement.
{"formula": "Ga6AlSn", "space_group": "P4/mmm", "property": "Bader charges", "method": {"name": "r²SCAN, with Bader's analysis of the density", "program": "our DFT code", "known_error": "In our tests on over 100 crystals, our DFT code's and VASP's mean charges of an element differed by 0.01 e in the median, and by about 0.3 e at most, in perchlorates, where our DFT code's match a calculation with all the electrons."}, "notes": ["Sites are numbered by element in the order of the structure's list, and are given only where an element's atoms differ by 0.05 e or more.", "A Bader charge is not an oxidation state: in a salt it's usually smaller, and in an alloy it also counts how the atoms share the space.", "Our own script averages the atoms' charges, and gives any maximum of the density on a bond between two like atoms of a non-metal or metalloid to those atoms.", "Electrons between the atoms, as in an electride, count as an atom's unless the density has a maximum there.", "The values leave out spin–orbit coupling.", "The remaining notes are on the crystal's structure and ground state.", "r²SCAN puts grey tin, the reference for Sn, about 0.1 eV per atom too far below white tin, the metal (against the real difference in Mehl et al., arXiv:2010.07168). So a metal's formation energy can be about 0.1 eV too high for each Sn atom, as our fit to measured intermetallics also finds, with a wide scatter. That changes its energy above the hull only where elemental Sn is a competing phase."], "caution": "The crystal's structure or ground state is in some doubt; see the notes after the results.", "structure": {"cell": {"a": 3.989, "c": 9.542}, "sites": [["Ga", "1a", 0, 0, 0], ["Ga", "1b", 0, 0, 0.5], ["Ga", "4i", 0, 0.5, 0.2274], ["Al", "1c", 0.5, 0.5, 0], ["Sn", "1d", 0.5, 0.5, 0.5]], "relaxed_in": "r²SCAN", "starting_structure": "a calculated one from the Alexandria database"}, "values": {"mean_charges_e": {"Ga": -0.12, "Al": 0.65, "Sn": 0.09}, "charges_of_unlike_sites_e": {"Ga1": -0.37, "Ga2": 0.02, "Ga3": -0.1}, "mean_basin_volumes_Å3": {"Ga": 19.0, "Al": 14.3, "Sn": 23.6}}, "ground_state": {"method": "r²SCAN", "program": "our DFT code", "energy_above_hull_meV_per_atom": 167, "magnetic_order": "none"}, "notes_on_the_results": {"notes": ["The remaining notes are on the crystal's structure and ground state.", "The crystal's relaxation moved far from the starting structure."]}, "run_times": {"this_property": ["Our DFT code, r²SCAN single point with Bader charges (8 atoms, 576 k-points): 18 s on 4 vCPUs (AMD EPYC)."]}}